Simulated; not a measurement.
{"formula": "Rh2PtCu", "space_group": "R3m", "property": "electric field gradients and quadrupole couplings", "method": {"name": "r²SCAN", "program": "dft", "known_error": "These runs use's own PAW data, which differ from the ground state's."}, "notes": ["The gradients are for atoms at rest. Vzz is the tensor's principal value of largest size. A coupling is the size of eQVzz/h, for the isotope's tabulated quadrupole moment Q (Stone, IAEA, INDC(NDS)-0833, 2021). A site's number counts its element's sites in the structure's order.", "Spin–orbit coupling is left out, which can move the gradients at and beside Pt. In our tests it moved some heavy elements' by next to nothing, and Bi's in Bi₂Se₃ by over half.", "We haven't compared a gradient at Pt with measurement, so the known error doesn't cover it."], "caution": "Some of these results are doubtful; see the notes after them.", "structure": {"cell": {"a": 2.699, "c": 26.046}, "sites": [["Rh", "3a", 0, 0, 0], ["Rh", "3a", 0, 0, 0.2513], ["Pt", "3a", 0, 0, 0.496], ["Cu", "3a", 0, 0, 0.7472]], "relaxed_in": "r²SCAN", "starting_structure": "a calculated one from the Alexandria database"}, "values": {"sites": {"Rh1": {"Vzz_1e21_V_per_m2": -1.67, "asymmetry": 0.0}, "Rh2": {"Vzz_1e21_V_per_m2": null}, "Pt": {"Vzz_1e21_V_per_m2": 0.81, "asymmetry": 0.0, "Vzz_axis": "along c"}, "Cu": {"Vzz_1e21_V_per_m2": -1.74, "asymmetry": 0.0, "isotope": "63Cu", "quadrupole_coupling_size_MHz": 9.23, "highest_NQR_line_MHz": 4.62}}}, "ground_state": {"method": "r²SCAN", "program": "dft", "energy_above_hull_meV_per_atom": 73, "magnetic_order": "none", "kind_of_order_is_decided_in_this_method": false}, "notes_on_the_results": {"notes": ["In 10²¹ V/m², Vzz comes out as +0.17 (asymmetry 0.00) at Rh2. That isn't given as a value, since it changes much with the k-points.", "At Pt, a coarser mesh of k-points changes the gradient by 13%.", "By Löwdin's projections in the DFT code, Pt's d orbitals hold 8.98 electrons, and dxy + dx²−y² − (dxz + dyz)/2 − dz² is −0.17, with z along the axis of Vzz. These counts move charge from anions to cations, so they compare only between sites with like neighbours, and to about 0.03 electron. A positive imbalance makes Vzz more positive, but uneven p orbitals, which aren't counted, often outweigh it.", "The gradient at Pt is what is left of large parts that cancel.", "At Rh1 and Cu, a coarser mesh of k-points may change the gradient by up to a quarter, or by 0.04 × 10²¹ V/m² where it is small."]}, "run_times": {"this_property": ["r²SCAN single point with electric field gradients (4 atoms, 21,296 k-points): 1.9 min on 4 vCPUs (Intel Xeon).", "r²SCAN single point with electric field gradients on a coarser k-mesh as a check (4 atoms, 8,192 k-points): 53 s on 4 vCPUs (Intel Xeon).", "r²SCAN single point (4 atoms, 4,563 k-points): 82 s on 4 vCPUs (Intel Xeon).", "Together these used 17 vCPU-minutes."]}}